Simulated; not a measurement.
{"fragment": "CH3CH(CH3)NCHCH3", "formula": "C5H11N", "face": "NiSi(111)", "about": "Part of a network of reactions for the thermal atomic layer deposition of NiSi on itself. The slab was cut from the crystal at rev-vdW-DF2's lattice (a = 5.156, b = 3.364, c = 5.600 Å), and is 8.2 Å thick, with its lowest 57% of atoms held and Ni and Si outermost. In rev-vdW-DF2 it had the lowest surface energy, by only 1 to 3%, of 39 endings of 9 low-index faces that aren't polar, each in its smallest cell, at chemical potentials midway between those of the film's equilibria with its two neighbouring solids. In rev-vdW-DF2's tests of this slab with Cl, CO and an adatom, a finer k-mesh than the energies' moved an energy of adsorption by up to 0.01 eV (0.8%), a wider cell (where the site was the same) by 0.009 eV (0.7%), and more held layers by 0.03 eV (2.3%), where the percentages are of those energies' mean size.", "method": "Plane-wave PAW DFT. rev-vdW-DF2 made the structures and vibrations, from starts that learned potentials proposed, and r²SCAN+rVV10, optB88-vdW and RPBE are single points on those structures. optB88-vdW is close kin to rev-vdW-DF2, so their agreement shows little, and RPBE has no dispersion, so it binds large fragments too weakly. A star marks what is adsorbed. Each fragment is alone in its cell on a clean face, where a film that grows is crowded and rough. Energies are electronic, with no zero-point energy unless they say so. The slab is Ni42Si48, with its lowest 51 atoms held, in a cell of 1.16 nm² by 25 Å, with a dipole correction. Its k-mesh is 2×2 shifted for structures and 3×3 shifted for energies, which are extrapolated from a Gaussian smearing of 0.2 eV. Each energy had a search for lower electronic states. rev-vdW-DF2's also tested for a magnet, and the other methods have spin only where it found one. Free molecules and solids were relaxed in rev-vdW-DF2 too, in cells and meshes of their own, and each method has one cutoff for them and the slab. Atoms count as bonded within 1.22 times the sum of their covalent radii plus 0.1 Å, and hollows of different stacking aren't told apart. Wavenumbers are with the slab held still, so by the reduced mass the stretch of a bond to one of its atoms is too low, by up to about half where that atom is much the lighter.", "search": "The learned potential PET-MAD relaxed 112 starts, which were made by docking it at random sites. It then tried 96 changes to the lowest. Another learned potential relaxed 144 more starts. DFT relaxed 5 of the proposed structures.", "known_errors": ["Against 9 binding energies of H, O and small molecules on Ru, Rh and Ir, derived from measurements, the mean absolute error was 0.33 eV (29% of the mean size) in rev-vdW-DF2, 0.49 (43%) in r²SCAN+rVV10, 0.33 (29%) in optB88-vdW and 0.29 (25%) in RPBE. In rev-vdW-DF2, all of them were too strong. RPBE's error is mostly that of NH₃ and two alkanes, which it binds too weakly or not at all. In rev-vdW-DF2, 7 differences between them of over 0.2 eV (0.61 on average) were 25% off, and 100% had the right sign. So rev-vdW-DF2 missed our pass mark (0.2 eV and 25%, with differences under 50% off and 85% right in sign). Trends between faces are barely tested. No measured case had a halogen, a precursor or a large ligand, or was on Mo or a compound.", "A random 75 early fragments were searched again, about three times as hard and from another seed. In rev-vdW-DF2 that found a state over 0.1 eV lower (3% of a mean formation energy) in 6 of them, by at most 0.8 eV. The larger ones among them had had about 50 to 65 starts on PET-MAD, where later ones have 112."], "adsorption_energy_eV": {"reaction": "CH3CH(CH3)NCHCH3(g) → CH3CH(CH3)NCHCH3*", "rev-vdW-DF2": -2.19, "r²SCAN+rVV10": -2.48, "optB88-vdW": -2.22, "RPBE": -0.74, "range": "1.74 eV, 91% of their mean size (0.29 eV without RPBE)", "signs": "agree"}, "formation_energy_eV": {"reaction": "5 CH4(g) + NH3(g) → CH3CH(CH3)NCHCH3* + 6 H2(g)", "rev-vdW-DF2": 2.33, "r²SCAN+rVV10": 2.64, "optB88-vdW": 2.25, "RPBE": 4.49, "range": "2.24 eV, 77% of their mean size (0.39 eV without RPBE)", "signs": "agree"}, "desorption": {"about": "Whole, by detailed balance with an ideal gas, assuming that every collision sticks with no barrier, on 15 sites a nm². It may react sooner. The adsorbate's atoms vibrate harmonically on a rigid slab, with imaginary modes and those under 50 cm⁻¹ raised to that, which understates the entropy of what is loosely bound.", "°C": [200, 300, 400], "rev-vdW-DF2_zero_point_change_on_adsorbing_eV": 0.07, "free_energy_of_adsorption_at_10_Pa_eV": {"rev-vdW-DF2": [-0.67, -0.37, -0.06], "r²SCAN+rVV10": [-0.96, -0.66, -0.36], "optB88-vdW": [-0.7, -0.4, -0.09]}, "log10_rate_constant_per_s": {"rev-vdW-DF2": [-3.2, 0.7, 3.4], "r²SCAN+rVV10": [-6.3, -1.9, 1.2], "optB88-vdW": [-3.5, 0.4, 3.2], "range": [3.1, 2.6, 2.2]}, "unbound_at_this_structure_or_too_weakly_bound_for_a_rate_in": ["RPBE"]}, "in_rev-vdW-DF2": {"bonded": "C to 1 Si; N to 2 Si", "bonds_to_the_slab_Å": {"C5–Si(s)": [1.96], "N7–Si(s)": [1.96, 2.0]}, "own_bonds_Å": {"C1–C5": 1.53, "C5–N7": 1.53, "N7–C8": 1.52, "C8–C10": 1.52, "C8–C14": 1.53}, "bader_charge_e": -1.37, "bader_charges_e": {"C1": 0.02, "C5": -0.33, "N7": -1.43, "C8": 0.28, "C10": 0.02, "C14": 0.01}, "work_function_eV": {"clean": 4.92, "with_it": 4.08}, "largest_move_of_a_slab_atom_Å": 0.22, "wavenumbers_cm-1": "74 88 106 123 192 218 234 242 254 289 304 390 406 481 578 640 729 833 903 915 928 943 1005 1066 1097 1122 1147 1164 1293 1308 1338 1352 1356 1373 1423 1426 1434 1443 1451 1454 2877 2914 2934 2938 2940 2994 2996 3004 3008 3017 3039", "poses_and_their_eV_above_it_on_the_structures_mesh": [["C to 1 Si; N to 2 Si", 0.0], ["C to 1 Si; N to 2 Si", 0.02], ["C to 1 Si; N to 2 Si", 0.21], ["C to 1 Si; N to 1 Si", 0.3], ["C to 1 Si; N to 1 Ni and 1 Si", 0.35]], "structure_Å": "C1 0.00 0.00 2.69; H2 -0.51 -0.08 3.67; H3 0.83 0.71 2.81; H4 0.44 -0.97 2.44; C5 -0.92 0.51 1.59; H6 -1.44 1.43 1.92; N7 -2.01 -0.46 1.14; C8 -2.91 -1.02 2.23; H9 -3.78 -1.39 1.67; C10 -3.41 0.07 3.17; H11 -3.87 0.90 2.61; H12 -2.62 0.47 3.82; H13 -4.19 -0.36 3.82; C14 -2.31 -2.22 2.96; H15 -3.11 -2.73 3.51; H16 -1.52 -1.95 3.67; H17 -1.89 -2.96 2.25; Si(s) 0.09 0.97 -0.03; Si(s) -3.00 0.40 -0.31; Si(s) -1.27 -1.74 -0.21"}, "run_times": ["a search for a fragment's poses with the learned potential PET-MAD (107 atoms): 613 s on 16 vCPUs (AMD EPYC).", "relaxations with a learned potential, and not DFT (107 atoms): 39 s on one shared H100.", "rev-vdW-DF2 relaxation of a slab, 6 runs (90 to 107 atoms): 40 to 289 s each on 16 vCPUs (AMD EPYC, Intel Xeon).", "rev-vdW-DF2 single point on a slab, with a search for lower electronic states, 3 runs (90 to 107 atoms): 27 to 698 s each on 16 vCPUs (AMD EPYC, Intel Xeon).", "r²SCAN+rVV10 single point on a slab, with a search for lower electronic states, 2 runs (90 to 107 atoms): 126 to 333 s each on 16 vCPUs (AMD EPYC, Intel Xeon).", "optB88-vdW single point on a slab, with a search for lower electronic states, 2 runs (90 to 107 atoms): 44 to 77 s each on 16 vCPUs (AMD EPYC).", "RPBE single point on a slab, with a search for lower electronic states, 2 runs (90 to 107 atoms): 29 to 44 s each on 16 vCPUs (AMD EPYC).", "rev-vdW-DF2 force constants of an adsorbate by finite differences in the DFT code, 3 runs (107 atoms): 520 to 640 s each on 16 vCPUs (AMD EPYC, Intel Xeon)."]}